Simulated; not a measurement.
{"material": "Mg3Ru2", "space_group": "P4_132 (213)", "method": "Plane-wave PAW DFT in our DFT code, on a perfect, fully ordered crystal, which may really be disordered, or stable only at another pressure or temperature. The main method, r²SCAN, relaxed it at 0 K within its space group, and searched its primitive cell for a lower electronic or magnetic state. Its Fermi surface is in r²SCAN, PBEsol, LAK (the meta-GGA of Lebeda, Aschebrock and Kümmel), HSE06 and r²SCAN with spin–orbit coupling, all from that structure and any moments, with no further search. Spin–orbit coupling is left out unless it's named. The interpolated bands were cut into sheets at a row of energies, for a thermal mean at 295 K, and Chambers's formula was summed over the electrons' semiclassical orbits on them, without magnetic breakdown. Except in any section on phonons, the scattering isn't calculated. Every state is assumed to have either the same mean free path λ or the same relaxation time, whose size then cancels from the weak-field Hall coefficient. In r²SCAN with spin–orbit coupling the sheets are the program's coarser ones, since the run with the usual ones failed. The Hall tensors for assumed scattering in r²SCAN with spin–orbit coupling, at 295 K, and any bands' parts of them, come instead from further runs, in which our own code summed the weak-field limit of Chambers's formula over the sheets' triangles, with no orbits. Those sheets were cut at the usual accuracy, though in r²SCAN with spin–orbit coupling without the program's optional refinement.", "definitions": "The Hall tensor R is that of E = (R B) × J, and is negative for electrons. Its mean is a third of its trace. The Hall density is 1/|eR|, from that mean, and counts the carriers only for a single round pocket. ρλ is the resistivity times an equal path, and its mean is that of the mean conductivity. The Hall mobility is the size of the mean R over the mean resistivity, so in an anisotropic metal it mixes directions. It's left out where the anisotropy is extreme, or puts it above the mobility for every choice of axes. The ballistic conductance is per area of the named plane. x lies along a, y in the plane of a and b, and z at right angles to both.", "tests": "Our tests, as shares of a Hall tensor's largest component (or of 0.5e-10 m³/C, if that is more), for assumed scattering: in the main method, finer meshes and sheets moved about 4,000 metals' tensors at 0 K by a median 0.3%, about one in 100 by over 10%, and the worst by 56%. Our own sum over the triangles stands in for the orbits where the usual sheets failed, where ρλ differs over tenfold between directions, or where the tensors at 0 and 295 K lie very far apart. In PBEsol, VASP with BoltzTraP2 repeated 131 cells of up to 8 atoms within a median 2.5% for equal paths and 5% for equal times, though a tenth were over about 20% off, and the worst 73%. The finer settings moved the mean transverse magnetoresistance at 100 T nm by a median 0.3% of itself and up to 20%, where it's over 0.001%. HSE06's k-mesh is twice as coarse as the others', and neither it nor the phonons' meshes were tested.", "lab_check": "Our Hall coefficients missed their lab check, which was fixed beforehand for equal paths. In 15 nonmagnetic compounds at room temperature, two of them silicides and none an aluminide, the main method's differed from the measured ones by a median 59%, with one sign wrong, and 5 of 14 elements' signs were wrong too. For equal times the compounds' differed by 57%, with no sign wrong. With the phonons' own scattering they differed by 39%, with no sign wrong, in the 14 that gave a value. Most of the measurements are of films or were read off figures, and three doubtful ones were left out. Other studies of three of our worst misses, which we looked for only afterwards, differ from those used by up to tenfold and lie nearer to ours, so these figures may overstate our errors up to twofold.", "doubts": ["Some of these results are doubtful; see the notes after them."], "with_the_phonons'_scattering": "Its phonons weren't calculated, so its stability is unchecked too.", "Hall_coefficient_at_295_K_for_assumed_scattering_1e-10_m3_C": {"r²SCAN": {"equal_mean_free_paths": 2.67, "equal_relaxation_times": -0.542}, "PBEsol": {"equal_mean_free_paths": 2.79, "equal_relaxation_times": -0.733}, "LAK": {"equal_mean_free_paths": 1.91, "equal_relaxation_times": -1.28}, "HSE06": {"equal_mean_free_paths": 4.26, "equal_relaxation_times": -2.12}, "r²SCAN with spin–orbit coupling": {"equal_mean_free_paths": 2.67, "equal_relaxation_times": -0.743}}, "its_mean_for_equal_paths": {"sign": "All 5 methods with a value have it positive, though they share that assumption.", "range_across_methods_1e-10_m3_C": 2.35, "as_percent_of_their_mean_size": 82.0, "equal_times_give_the_opposite_sign_in": ["r²SCAN", "PBEsol", "LAK", "HSE06", "r²SCAN with spin–orbit coupling"]}, "by_band_in_r²SCAN_for_equal_paths": {"about": "The bands near the Fermi level, upwards in energy, but for those with next to no part. Two that a screw axis sticks together on a face of the zone count as one.", "bands": [{"percent_of_the_conductivity": 59.5, "part_of_the_mean_Hall_coefficient_1e-10_m3_C": 8.8}, {"percent_of_the_conductivity": 40.5, "part_of_the_mean_Hall_coefficient_1e-10_m3_C": -6.13}]}, "magnetoresistance": {"about": "The rise of the resistivity in a field, in % and to no finer than 0.001, for equal paths. It depends only on the field times the path. A mean is over fields and currents along x, y and z. These values have no lab check.", "transverse_mean": {"r²SCAN": {"100 T nm": 0.82, "1000 T nm": 40.0}, "PBEsol": {"100 T nm": 0.82, "1000 T nm": 39.0}, "LAK": {"100 T nm": 0.83, "1000 T nm": 39.0}, "HSE06": {"100 T nm": 0.82, "1000 T nm": 41.0}, "r²SCAN with spin–orbit coupling": {"100 T nm": 1.4, "1000 T nm": 43.0}}, "longitudinal_mean": {"r²SCAN": {"100 T nm": 0.52, "1000 T nm": 13.0}, "PBEsol": {"100 T nm": 0.52, "1000 T nm": 13.0}, "LAK": {"100 T nm": 0.49, "1000 T nm": 12.0}, "HSE06": {"100 T nm": 0.42, "1000 T nm": 11.0}, "r²SCAN with spin–orbit coupling": {"100 T nm": 0.52, "1000 T nm": 9.8}}}, "Fermi_surface": {"r²SCAN": {"rho_lambda_1e-16_ohm_m2": 31.9, "mean_speed_1e5_m_s": 2.97, "ballistic_conductance_1e15_S_m2": {"(001)": 0.221, "(110)": 0.231, "(111)": 0.245}}, "PBEsol": {"rho_lambda_1e-16_ohm_m2": 31.3, "mean_speed_1e5_m_s": 2.76, "ballistic_conductance_1e15_S_m2": {"(001)": 0.227, "(110)": 0.235, "(111)": 0.249}}, "LAK": {"rho_lambda_1e-16_ohm_m2": 32.0, "mean_speed_1e5_m_s": 3.11, "ballistic_conductance_1e15_S_m2": {"(001)": 0.22, "(110)": 0.231, "(111)": 0.244}}, "HSE06": {"rho_lambda_1e-16_ohm_m2": 32.0, "mean_speed_1e5_m_s": 3.45, "ballistic_conductance_1e15_S_m2": {"(001)": 0.221, "(110)": 0.229, "(111)": 0.244}}, "r²SCAN with spin–orbit coupling": {"rho_lambda_1e-16_ohm_m2": 32.1, "mean_speed_1e5_m_s": 2.97, "ballistic_conductance_1e15_S_m2": {"(001)": 0.22, "(110)": 0.23, "(111)": 0.243}}}, "at_0_K": {"Hall_coefficient_1e-10_m3_C": {"r²SCAN": {"equal_mean_free_paths": 1.65, "equal_relaxation_times": -0.406}}, "largest_change_of_a_component_with_finer_meshes_and_sheets_in_r²SCAN": {"equal_mean_free_paths": {"1e-10_m3_C": 0.007, "percent_of_the_largest_component": 0.4}, "equal_relaxation_times": {"1e-10_m3_C": 0.023, "percent_of_the_largest_component": 5.5}}}, "copper_calculated_likewise": {"Hall_coefficient_at_295_K_1e-10_m3_C": {"with_the_phonons'_scattering": {"r²SCAN": -0.399, "PBEsol": -0.389, "RPBE": -0.477}, "equal_mean_free_paths": {"r²SCAN": -0.357, "PBEsol": -0.358, "LAK": -0.35, "HSE06": -0.375}, "equal_relaxation_times": {"r²SCAN": -0.452, "PBEsol": -0.453, "LAK": -0.444, "HSE06": -0.472}}, "transverse_magnetoresistance_at_100_T_nm_percent": {"r²SCAN": 0.027, "PBEsol": 0.027, "LAK": 0.027, "HSE06": 0.028}}, "structure_in_r²SCAN": {"conventional_cell": {"lengths_A": [6.9107, 6.9107, 6.9107], "angles_deg": [90.0, 90.0, 90.0]}, "primitive_vectors_A": [[6.9107, 0.0, 0.0], [0.0, 6.9107, 0.0], [0.0, 0.0, 6.9107]], "fractional_sites": [["Mg", 0.125, 0.2059, 0.4559], ["Mg", 0.375, 0.7941, 0.9559], ["Mg", 0.875, 0.7059, 0.0441], ["Mg", 0.625, 0.2941, 0.5441], ["Mg", 0.4559, 0.125, 0.2059], ["Mg", 0.9559, 0.375, 0.7941], ["Mg", 0.0441, 0.875, 0.7059], ["Mg", 0.5441, 0.625, 0.2941], ["Mg", 0.2059, 0.4559, 0.125], ["Mg", 0.7941, 0.9559, 0.375], ["Mg", 0.7059, 0.0441, 0.875], ["Mg", 0.2941, 0.5441, 0.625], ["Ru", 0.0755, 0.0755, 0.0755], ["Ru", 0.4245, 0.9245, 0.5755], ["Ru", 0.9245, 0.5755, 0.4245], ["Ru", 0.5755, 0.4245, 0.9245], ["Ru", 0.8255, 0.3255, 0.1745], ["Ru", 0.6745, 0.6745, 0.6745], ["Ru", 0.3255, 0.1745, 0.8255], ["Ru", 0.1745, 0.8255, 0.3255]]}, "notes_on_the_results": {"doubts": ["In HSE06 the program warned of a possible lower state, with a gap or unpaired spins, though true metals can get that warning too. None was searched for.", "The mean Hall coefficient's sign depends on the scattering: r²SCAN's for equal paths is the opposite of that for equal times, and so may be wrong.", "In r²SCAN its bands' parts of the mean Hall coefficient for equal paths nearly cancel, so unequal scattering could change even its sign."]}, "run_times": ["r²SCAN relaxation of the crystal, with a search for lower electronic states, in our DFT code (20 atoms): 178 s on 32 vCPUs (AMD EPYC 9755).", "r²SCAN Fermi sheets at 295 K, with their orbits in a magnetic field, in our DFT code (20 atoms): 144 s on 16 vCPUs (Intel Xeon).", "r²SCAN Fermi sheets at 0 K, with their orbits in a magnetic field, in our DFT code, 2 runs (20 atoms): 18 to 96 s each on 16 vCPUs (AMD EPYC, Intel Xeon).", "PBEsol Fermi sheets at 295 K, with their orbits in a magnetic field, in our DFT code (20 atoms): 161 s on 16 vCPUs (Intel Xeon).", "LAK Fermi sheets at 295 K, with their orbits in a magnetic field, in our DFT code (20 atoms): 125 s on 16 vCPUs (Intel Xeon).", "HSE06 Fermi sheets at 295 K, with their orbits in a magnetic field, in our DFT code (20 atoms): 389 s on 16 vCPUs (Intel Xeon).", "r²SCAN with spin–orbit coupling Fermi sheets at 295 K, with their orbits in a magnetic field, in our DFT code, in which at least one calculation stopped for want of memory: 383 s on 16 vCPUs (Intel Xeon).", "r²SCAN with spin–orbit coupling Fermi sheets at 295 K, with their orbits in a magnetic field, in our DFT code (20 atoms): 177 s on 16 vCPUs (Intel Xeon).", "r²SCAN with spin–orbit coupling Fermi sheets at 295 K, for the sum over their triangles, in our DFT code (20 atoms): 186 s on 16 vCPUs (Intel Xeon)."]}